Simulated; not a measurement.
{"step": "CH2C(CH)OH* → CH2C(CH)O* + H*", "face": "Pt(111)", "about": "Part of a network of reactions for the thermal atomic layer deposition of Pt on itself. The slab was cut from the crystal at rev-vdW-DF2's lattice (a = 3.954 Å), and is 6.8 Å thick, with its lowest 50% of atoms held. In rev-vdW-DF2's tests of this slab with Cl, CO and an adatom, a finer k-mesh than the energies' moved an energy of adsorption by up to 0.02 eV (1.5%), a wider cell (where the site was the same) by 0.03 eV (1.7%), and more held layers by 0.04 eV (2.7%), where the percentages are of those energies' mean size.", "method": "Plane-wave PAW DFT in our DFT code. rev-vdW-DF2 made the structures and vibrations, from starts that learned potentials proposed, and r²SCAN+rVV10, optB88-vdW and RPBE are single points on those structures. optB88-vdW is close kin to rev-vdW-DF2, so their agreement shows little, and RPBE has no dispersion, so it binds large fragments too weakly. A star marks what is adsorbed. Each fragment is alone in its cell on a clean face, where a film that grows is crowded and rough. Energies are electronic, with no zero-point energy unless they say so. The slab is Pt76, with its lowest 38 atoms held, in a cell of 1.29 nm² by 25 Å, with a dipole correction. Its k-mesh is 2×2 shifted for structures and 3×3 shifted for energies, which are extrapolated from a Gaussian smearing of 0.2 eV. Each energy had a search for lower electronic states. rev-vdW-DF2's also tested for a magnet, and the other methods have spin only where it found one. Wavenumbers are with the slab held still, so by the reduced mass the stretch of a bond to one of its atoms is too low, by up to about half where that atom is much the lighter. Reactants and products are each at their lowest found, and apart, from runs that aren't among those timed here. Atoms count as bonded within 1.22 times the sum of their covalent radii plus 0.1 Å, and hollows of different stacking aren't told apart.", "search": "The learned potential PET-MAD began 18 scans and 40 guesses with the bonds half made, and refined the lowest, which it also tried at 24 other places. Another learned potential climbed from 32 copies of the lowest tops. DFT tried 2 of the lowest paths, and a lower one may exist. Moves between sites and conformers are taken to be faster than the step. One calculator jumped between all these structures, which is the likely cause of any warning on its trajectory's energy.", "known_errors": ["Against 15 barriers of small molecules on Ru, Rh, Ir and NiAl, derived from measurements (three are those of functionals that match molecular beams, one of them RPBE), the mean absolute error was 0.41 eV (46% of the mean size) in rev-vdW-DF2, 0.50 (55%) in r²SCAN+rVV10, 0.35 (39%) in optB88-vdW and 0.16 (18%) in RPBE. On average rev-vdW-DF2 put the 7 from the gas 0.56 eV (77%) too low, the 5 splittings on the surface 0.29 eV (31%) too low and the 3 recombinations 0.28 eV (22%) too high. In rev-vdW-DF2, 29 differences between them of over 0.2 eV (0.87 on average) were 58% off, and 86% had the right sign. So rev-vdW-DF2 missed our pass mark (0.2 eV and 25%, with differences under 50% off and 85% right in sign). RPBE met it. Trends between faces are barely tested. No measured case had a halogen, a precursor or a large ligand, or was on Mo or a silicide.", "A random 162 steps were searched again on PET-MAD alone, about three times as hard and from another seed. In rev-vdW-DF2 its top was over 0.1 eV lower (about 14% of a typical barrier) in 24, and that much higher in 11. Only 10 of the lower ones were converged saddles that lead to the products, and those were at most 0.5 eV lower.", "As a test of the program alone, VASP made r²SCAN+rVV10 single points on the same structures for 1099 steps of smaller fragments without spin. Its barriers differed from our DFT code's by a mean 0.004 eV (0.6% of their mean size), and by at most 0.03."], "outcome": "The top is a saddle that was converged on DFT's forces, with a negative curvature along its mode. DFT relaxations from its two sides gave the structures before and after it. Those could stop at 0.05 eV/Å, so either may be a shelf and no true minimum.", "top_above_the_reactants_eV": {"rev-vdW-DF2": 0.86, "r²SCAN+rVV10": 0.88, "optB88-vdW": 0.84, "RPBE": 0.9, "range": "0.06 eV, 7% of their mean size (0.04 eV without RPBE)"}, "reaction_energy_eV": {"rev-vdW-DF2": 0.27, "r²SCAN+rVV10": 0.23, "optB88-vdW": 0.26, "RPBE": 0.13, "range": "0.14 eV, 63% of their mean size (0.04 eV without RPBE)", "signs": "agree"}, "rates": {"about": "By transition-state theory, at kT/h over the highest in free energy of the top and the two sides, with no tunnelling, diffusion or count of equivalent paths. Where two fragments meet, a constant is per site, and is to be multiplied by both coverages. The adsorbate's atoms vibrate harmonically on a rigid slab, with imaginary modes and those under 50 cm⁻¹ raised to that, which understates the entropy of what is loosely bound.", "°C": [200, 300, 400], "forward": {"rev-vdW-DF2_zero_point_change_to_the_top_eV": -0.18, "rev-vdW-DF2_prefactor_over_the_top_at_300_°C_per_s": "1.1e+13", "log10_rate_constant_per_s": {"rev-vdW-DF2": [5.8, 7.1, 8.0], "r²SCAN+rVV10": [5.5, 6.9, 7.9], "optB88-vdW": [6.0, 7.2, 8.2], "RPBE": [5.4, 6.7, 7.7], "range": [0.6, 0.5, 0.5], "range_without_RPBE": [0.5, 0.3, 0.3]}}, "backward": {"rev-vdW-DF2_zero_point_change_to_the_top_eV": -0.03, "rev-vdW-DF2_prefactor_over_the_top_at_300_°C_per_s": "2.3e+12", "log10_rate_constant_per_s": {"rev-vdW-DF2": [6.3, 7.4, 8.2], "r²SCAN+rVV10": [5.7, 6.9, 7.7], "optB88-vdW": [6.4, 7.4, 8.2], "RPBE": [4.4, 5.8, 6.8], "range": [2.0, 1.6, 1.4], "range_without_RPBE": [0.7, 0.5, 0.5]}}}, "in_rev-vdW-DF2": {"apart": {"CH2C(CH)OH*": "C to 2 Pt; C to 1 Pt (×2)", "CH2C(CH)O*": "C to 2 Pt; C to 1 Pt", "H*": "H to 3 Pt"}, "along_the_path": {"before": {"eV_against_the_top_on_the_structures_mesh": -0.82, "parting_O7–H8_Å": 0.98, "bonded": "C to 2 Pt; C to 1 Pt (×2)"}, "top": {"eV_against_the_top_on_the_structures_mesh": 0.0, "parting_O7–H8_Å": 1.42, "bonded": "C to 2 Pt; C to 1 Pt; H to 1 Pt"}, "after": {"eV_against_the_top_on_the_structures_mesh": -0.54, "parting_O7–H8_Å": 3.55, "bonded": "C to 2 Pt; C to 1 Pt; H to 1 Pt"}}, "at_the_top": {"bonds_to_the_slab_Å": {"C1–Pt(s)": [2.06, 2.07], "C4–Pt(s)": [2.14], "H8–Pt(s)": [1.68]}, "own_bonds_Å": {"C1–H2": 1.1, "C1–C3": 1.5, "C3–C4": 1.45, "C4–H5": 1.1, "C4–H6": 1.09, "C3–O7": 1.28}, "bader_charge_e": -0.0, "bader_charges_e": {"C1": -0.16, "H2": 0.09, "C3": 0.8, "C4": -0.08, "H5": 0.06, "H6": 0.07, "O7": -1.05, "H8": 0.28}, "work_function_eV": {"clean": 5.95, "with_it": 5.75}, "d_band_centre_of_the_bonded_atoms_when_clean_eV": -2.18, "largest_move_of_a_slab_atom_Å": 0.21, "wavenumbers_cm-1": "802i 82 168 241 338 408 448 491 536 578 651 742 788 845 959 997 1076 1103 1216 1393 1469 2976 2984 3082", "structure_Å": "C1 0.00 0.00 1.66; H2 0.49 -0.72 2.34; C3 -1.08 0.83 2.28; C4 -1.02 2.28 2.21; H5 -0.05 2.75 2.35; H6 -1.85 2.79 2.70; O7 -2.10 0.23 2.75; H8 -3.05 0.17 1.69; Pt(s) 1.23 0.76 0.20; Pt(s) -0.93 -0.94 0.07; Pt(s) -1.35 2.06 0.10; Pt(s) -3.58 0.23 0.10"}}, "run_times": ["a search for a fragment's poses with the learned potential PET-MAD (84 atoms): 460 s on 16 vCPUs (AMD EPYC).", "a search for a step's saddles with the learned potential PET-MAD (84 atoms): 1,811 s on 16 vCPUs (Intel Xeon).", "rev-vdW-DF2 search for a saddle and its ends in our DFT code, with the learned potential PET-MAD choosing the steps (84 atoms): 1,335 s on 16 vCPUs (AMD EPYC).", "rev-vdW-DF2 relaxation of a slab in our DFT code (76 atoms): 85 s on 16 vCPUs (Intel Xeon).", "rev-vdW-DF2 single point on a slab in our DFT code, with a search for lower electronic states, 3 runs (76 to 84 atoms): 26 to 647 s each on 16 vCPUs (AMD EPYC).", "r²SCAN+rVV10 single point on a slab in our DFT code, with a search for lower electronic states, 2 runs (76 to 84 atoms): 201 to 525 s each on 16 vCPUs (AMD EPYC, Intel Xeon).", "optB88-vdW single point on a slab in our DFT code, with a search for lower electronic states, 2 runs (76 to 84 atoms): 106 to 123 s each on 16 vCPUs (AMD EPYC).", "RPBE single point on a slab in our DFT code, with a search for lower electronic states, 2 runs (76 to 84 atoms): 88 to 209 s each on 16 vCPUs (Intel Xeon).", "searches for saddles and their ends with a learned potential, and not DFT (84 atoms): 16 s on one shared H100.", "rev-vdW-DF2 force constants of an adsorbate by finite differences in our DFT code, 2 runs (84 atoms): 572 to 853 s each on 16 vCPUs (AMD EPYC)."]}